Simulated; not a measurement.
{"formula": "BaHfSi3O9", "space_group": "P-6c2", "property": "surface energy and band edges", "of": {"face": "(1 0 -1 1)", "terminations": ["O, with O at 1.18 Å, SiO2 (out of Si2O3) at 1.34 Å, Hf at 2.00 Å, Si at 2.13 Å, O at 2.53 Å, 2 O (out of 3 O) at 2.70 Å and Ba at 2.85 Å beneath it as cut", "O (out of 3 O), with SiO (out of Si2O3) at 1.37 Å, O at 1.81 Å, Ba at 2.38 Å, 3 O at 2.53 Å and Si at 3.10 Å beneath it as cut"]}, "method": {"name": "r²SCAN on a slab", "program": "dft"}, "notes": ["The cut isn't flat, but goes round some atoms.", "The slab's two sides differ, so its energy and stress are their means, and any pair of numbers is in the order of the terminations.", "The slab is bare and stoichiometric. A learned potential (PET-OMat) chose its cut.", "The values leave out spin–orbit coupling.", "The remaining notes are on the crystal's structure and ground state.", "The gap in r²SCAN is typically 20 to 30% too narrow, by our tests."], "caution": "Some of these results are doubtful; see the notes after them.", "structure": {"cell": {"a": 6.772, "c": 10.021}, "sites": [["Ba", "2a", 0, 0, 0], ["Hf", "2c", "1/3", "2/3", 0], ["Si", "6k", 0.4443, 0.0529, 0.25], ["O", "6k", 0.4202, 0.2827, 0.25], ["O", "12l", 0.0869, 0.4081, 0.1165]], "relaxed_in": "r²SCAN", "starting_structure": "a calculated one from the Materials Project", "slab": {"atoms": 112, "thickness_A": 20.2, "surface_cell": {"a": 6.77, "b": 12.09, "gamma": 73.7}}}, "values": {"mean_surface_energy_J_per_m2": null, "ionisation_energy_eV": null, "electron_affinity_eV": null}, "ground_state": {"method": "r²SCAN", "program": "dft", "energy_above_hull_meV_per_atom": 0, "magnetic_order": "none"}, "notes_on_the_results": {"notes": ["As cut, the slab has an electric field inside, from a polar cut or from charge that passes between its sides, and it wasn't relaxed. Another termination of this face needn't have one. Such a field tilts a slab's levels, and makes its energy depend on its thickness. So its figures are unreliable, and none is given as a value.", "The cut breaks 6.4 Ba–O (2.78 Å) and 6.4 Hf–O (2.07 Å) bonds per nm², besides 3.8 Ba–O (3.55 Å) contacts, for the two new faces together."], "on_the_method": {"known_error": "None applies, since it gives no value."}}, "run_times": {"this_property": ["The learned potential PET-OMat, first guess at the structure, which DFT may not use (28 atoms): 8 s on 4 vCPUs (AMD EPYC).", "The learned potential PET-OMat, screening and relaxations of candidate slabs, 6 runs: from 3.0 min (at most 128 atoms, 1 face) to 9.8 min (at most 128 atoms, 9 faces) on 16 vCPUs, summing to 37 min.", "r²SCAN single point, 21 runs: from 26 s (56 atoms, 6 k-points, cell with vacuum) to 16 min (140 atoms, 32 k-points, cell with vacuum) on 16 vCPUs (AMD EPYC), summing to 67 min.", "r²SCAN single point, 7 runs: from 23 s (28 atoms, 30 k-points) to 4.7 min (28 atoms, 576 k-points) on 4 vCPUs, summing to 10 min.", "r²SCAN relaxation in a fixed cell, 7 runs (cell with vacuum): from 75 s (112 atoms, 4 k-points, 8 steps) to 5.0 min (168 atoms, 8 k-points, 7 steps) on 16 vCPUs (AMD EPYC), summing to 21 min.", "r²SCAN single point with band energies, 3 runs (cell with vacuum): from 4.2 min (84 atoms, 48 k-points, bands at 14 k-points) to 8.1 min (168 atoms, 15 k-points, bands at 14 k-points) on 16 vCPUs (AMD EPYC), summing to 17 min.", "r²SCAN single point with band energies (28 atoms, 18 k-points, bands at 1 k-point): 13 s on 4 vCPUs (AMD EPYC).", "HSE06 single point with band energies (28 atoms, 18 k-points, bands at 1 k-point): 29 s on 16 vCPUs (AMD EPYC).", "HSE06 single point (56 atoms, 6 k-points, cell with vacuum): 33 min on 16 vCPUs (AMD EPYC).", "HSE06 single point, 2 runs (112 atoms, cell with vacuum): 43 min (4 k-points) and 2.6 h (6 k-points) on 32 vCPUs (AMD EPYC).", "Together these used 153 vCPU-hours.", "These runs were for 7 cuts of its faces together."]}}